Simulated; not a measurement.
{"formula": "Sc4SeS5", "space_group": "C2/m", "property": "relaxed structure and formation energy", "method": {"name": "r²SCAN", "program": "dft", "known_error": "On compounds other than oxides and halides in our tests, it missed measured formation enthalpies by 0.06 eV per atom and volumes by 1.6% on average. Its competing phases and elements may have used any of our builds. Put on one zero, their energies agreed within 0.13 meV per atom in nine of ten, but about one magnetic run in fifty ended in another state."}, "notes": ["A learned potential took the relaxation's first steps, and DFT finished it. No distortion of lower symmetry was looked for, except any that an order of spins or orbitals brings, so the crystal may be unstable against one.", "The hull is built from a list of measured and predicted phases of these elements, in the same method. Most of those were relaxed by a learned potential and then loosely by DFT, which in a few left the potential's cell as it was.", "In our tests the cohesive energies of 22 transition metals missed by 0.4 eV per atom on average, and a compound carries its elements' errors in proportion.", "A label such as Sc1 counts that element's sites, in the structure's order.", "The formation energy is relative to hcp Sc (ferromagnetic in r²SCAN, unlike the real metal; the moments lower that metal by about 40 meV per Sc atom), trigonal Se and orthorhombic S₈.", "Our list of phases has no other structure of this formula, so none was compared."], "caution": "Some of these results are doubtful; see the notes after them.", "values": {"formation_energy_eV_per_atom": -2.064, "energy_above_hull_meV_per_atom": 95, "cohesive_energy_eV_per_atom": 5.41, "band_gap_eV": 0.44, "gap_is_direct": true, "least_direct_gap_eV": 0.44, "density_g_per_cm3": 3.14, "volume_Å3_per_atom": 22.19, "magnetic_order": "none", "dimensions_of_bonding": 3, "is_polar": false, "nearest_neighbours_Å": {"Sc–S": 2.46, "Sc–Se": 2.77}, "neighbours": {"Sc1": "5 S (1 at 2.51, 2 at 2.53 and 2 at 2.64 Å) and 1 Se at 2.82 Å [ScS₅Se octahedron, angles 82 to 105°]", "Sc2": "4 S (1 at 2.46, 2 at 2.58 and 1 at 2.61 Å) and 2 Se at 2.77 Å [ScS₄Se₂ octahedron, angles 83 to 96°]", "Se": "6 Sc (4 at 2.77 and 2 at 2.82 Å)", "S1": "4 Sc at 2.58 Å", "S2": "4 Sc (1 at 2.51, 1 at 2.61 and 2 at 2.64 Å)", "S3": "3 Sc (1 at 2.46 and 2 at 2.53 Å)"}, "shortest_distances_of_other_pairs_Å": {"Sc–Sc": 3.56}, "lowest_mixture_of_other_formulas": [{"formula": "Sc2S3", "space_group": "Fddd", "share_of_atoms": 0.833, "formation_energy_eV_per_atom": -2.197, "structure_is_from": "the Materials Project"}, {"formula": "Sc2Se3", "space_group": "Fddd", "share_of_atoms": 0.167, "formation_energy_eV_per_atom": -1.97, "structure_is_from": "the Materials Project"}], "energy_above_that_mixture_meV_per_atom": 95}, "structure": {"cell": {"a": 16.132, "b": 3.732, "c": 7.65, "beta": 105.49}, "sites": [["Sc", "4i", 0.1809, 0, 0.1175], ["Sc", "4i", 0.495, 0, 0.7297], ["Se", "2a", 0, 0, 0], ["S", "2c", 0, 0, 0.5], ["S", "4i", 0.3386, 0, 0.1343], ["S", "4i", 0.3379, 0, 0.674]], "relaxed_in": "r²SCAN", "before_relaxation": {"source": "a calculated one from the Alexandria database", "space_group": "C2/m", "cell": {"a": 16.172, "b": 3.735, "c": 7.697, "beta": 105.2}, "sites": [["Sc", "4i", 0.1807, 0, 0.1159], ["Sc", "4i", 0.4952, 0, 0.7297], ["Se", "2a", 0, 0, 0], ["S", "2c", 0, 0, 0.5], ["S", "4i", 0.3385, 0, 0.1347], ["S", "4i", 0.3384, 0, 0.6757]]}}, "notes_on_the_results": {"notes": ["With a gap as narrow as this crystal's, r²SCAN can put the wrong valley lowest, as it does in Ge.", "Through its 1 Se and 5 S, Sc1 shares edges with 8 Sc, and corners with 2 Sc (Sc–S/Se–Sc 160 to 180°). Through its 2 Se and 4 S, Sc2 shares edges with 8 Sc, and corners with 5 Sc (Sc–S/Se–Sc 160 to 180°).", "No moments survive from a start with parallel spins.", "The band gap is direct, at Γ. The conduction bands are as low at the zone-boundary point k = (1, 0, 0), to within 0.01 eV. Here k is in the reciprocal axes of the conventional cell.", "In r²SCAN, a gap as narrow as this crystal's is often half the real one, or less."]}, "run_times": {"relaxation_and_ground_state": ["The learned potential PET-MAD, first guess at the structure, which DFT may not use (10 atoms): 11 s on 4 vCPUs (Intel Xeon).", "r²SCAN single point, 3 runs (10 atoms): from 7 s (36 k-points, spin-polarised) to 10 s (192 k-points) on 4 vCPUs (AMD EPYC 9R45), summing to 26 s.", "r²SCAN relaxation (10 atoms, 96 k-points, 6 steps): 14 s on 4 vCPUs (AMD EPYC 9R45).", "r²SCAN single point with band energies, 2 runs (10 atoms, 108 k-points): 8 s (bands at 37 k-points) and 18 s (bands at 178 k-points) on 4 vCPUs.", "Together these used 5.1 vCPU-minutes."]}}